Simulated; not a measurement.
{"film": "amorphous Sn–Zn oxide (Sn:Zn = 1:2)", "defect": "one added H", "series": "Added H atoms in amorphous Sn–Zn oxide (Sn:Zn = 1:2), from site to site", "method": "Plane-wave PAW DFT in our DFT code, at the one k-point (¼, ¼, ¼) and at the film's own fixed lattice. r²SCAN found the structures, with the middle of a smooth cutoff at 330 eV in the searches and then at 540 eV. HSE06, DD-PBE0 and HISS are single points at those structures, at 510 eV. DD-PBE0 has 1/ε∞ = 0.269 of exact exchange, by the film's calculated ε∞, and HISS is a double range-separated hybrid. An even number of electrons was relaxed without spin, and then tested for a lower magnetic state in r²SCAN, but in the hybrids only at saddles with a narrow gap. \"HSE06, relaxed\" is no single point, but has each structure converged again in HSE06. At each charge DFT relaxed starting structures about the site, and for a full shell that stayed there a learned potential proposed more. The lowest form at the site was taken, which needn't be the lowest in the cell. Where hops were searched, it then settled, step by step, into any lower minimum that it reaches with its electrons kept, either over less than 0.2 eV or, if that minimum is no hop away, by a way no higher than its lowest hop. Values are for the settled form unless they say otherwise. H was searched throughout one sphere, of radius 3.5 Å about an O, so its forms lie at different places. At +1 it's a hydroxyl. At −1 it was searched as H⁻ on metal, and separately as a hydroxyl beside two electrons that metals trap within 4.2 Å of the H, and a level takes the lower of those in each method unless it says otherwise. That second search mostly began by drawing two metals together as the O between them made way, or by making room for a lone pair on any Sn, Sb or Ge. It had no learned potential, hops or settling, so how fast its form arises is unknown, and charge 0 wasn't started from it. A hop moves an O or H by over 1.5 Å to another site, or changes what an H is bonded to. It keeps any trapped electrons at every minimum and saddle on its way, and in r²SCAN has a barrier back of at least 0.15 eV. Its barrier is r²SCAN's highest saddle over the start, with no zero-point energy or correction for images. Where it has several, those within 0.1 eV of that one were tested too, and some lower ones, as where its prefactor is large. Its rate adds the waiting time over any of them that lengthens the wait by a quarter or more in some method. An untested one may still be the slowest. A rate is along that one way, and counts no time in any minimum but the start. A hop's end may fall further. A single hop may be undone, so these aren't the activation energies of diffusion. Climbing-image nudged elastic bands (NEBs) ran towards the likeliest neighbouring minima. A saddle was sought at each hump, and any that converged was relaxed down both sides, until saddles, or NEBs with no hump, joined the two ends, or a few rounds had run. The lowest hops found are given, with each sort of end in turn. Rates are from harmonic transition-state theory with quantum modes and no thermal expansion, times Skodje and Truhlar's tunnelling factor for a parabolic barrier. A prefactor is one saddle's rate divided by exp(−barrier/kT), so it includes the zero-point energy, which the barrier leaves out. Every method's rate has r²SCAN's prefactor, in which any other mode within 15 cm⁻¹ of zero counts as 15. The modes are the whole cell's, at the lower cutoff. Structures and charges are r²SCAN's. A metal counts as bonded to O and to H within 2.6 and 2.35 Å for Sn and 2.5 and 2.25 Å for Zn. A bond to O is broken or made if it passes that by 0.15 Å on both sides. Coordinates are in Å from the O, the vacant site, the H or the middle of two H.", "film's_making": "The film is modelled by 6 cubic and periodic cells of 154 atoms, with no surface and no hydrogen of their own. They're fully oxidised (Sn at +4, Zn at +2), so no cation dopes them, and they have no carriers. A learned potential cooled each from a melt, at 30 K/ps from 1,900 to 700 K, at no pressure. Its cations began mixed at random, and cells so small can't show whether they would separate. 1 more of this film's cells was dropped for beginning to crystallise. r²SCAN relaxed the cells to zero pressure, though a cube keeps a shear stress, mostly of 1 to 2 GPa, and aged them: it put a vacancy (neutral, and +2) or a proton at each O, or a hydride beside each metal atom, relaxed, undid that and relaxed again, and kept forms that were over 0.04 eV lower with no O–O or metal–metal bond. A wider search can still find lower ones. A sputtered or ALD film isn't made so, and its structure may differ.", "known_errors": "A random sample of defects was repeated, across some tens of amorphous oxides of In or Sn with various other cations. At the same structures, 55 r²SCAN barriers differed in VASP by 0.04 eV (root mean square; 5% of their mean). Against the RPA at the same structures, 227 barriers differed by 14% of their mean in r²SCAN, 8% in HSE06, 7% in DD-PBE0 and 18% in HISS (root mean squares). On average r²SCAN's were 7% lower, and HISS's 7% higher. The following tests are of the same methods in amorphous In–Ga–Zn oxides, and not in this film. At 34 sites r²SCAN's search was repeated with twice the effort and another seed. Of their 50 lowest barriers, 37 stayed within 0.05 eV. The rest moved by a median of 24%, and three several-fold, mostly as the defect began in another form. At the full cutoff and with opposite finite differences, 12 hops' r²SCAN prefactors moved by 0.08 of a decade (root mean square; 20%), but the harmonic approximation itself wasn't tested. Converged again in cells eight times as large, in r²SCAN at the lower cutoff, 61 barriers moved by 0.10 eV (root mean square; 12% of their mean), and most where the defect rearranges the film widely. Nine more had saddles whose filled level lay over r²SCAN's conduction edge or within 0.3 eV of it, and at least four of those ionised. Even with their electrons kept at the defect, the nine fell by 25% on average (17% in HSE06 at those structures), and two by over 75%. ", "lab_check": "Nothing that this method gives for defects in this film has been checked against measurements. Against six measured amorphous oxides with Sn or Mg, HSE06's gaps were on average 31% too narrow, and HISS's and DD-PBE0's 12 and 15% off (root mean squares). What follows is of the same method in oxides of In, Ga and Zn alone. We found no measurement of single hops in a film, or of H⁻'s, so only H⁺'s long-range diffusion was tested. For H⁺ in crystalline In₂O₃, HSE06's diffusivity at 450 °C was 6 times the measured one, within our bar of 30 times, but its activation energy was 44% (0.21 eV) too high, which misses our bar of 25%. In amorphous InGaZnO₄, HSE06's diffusivity (a geometric mean of eight cells) was off from four measured ones by a factor of 12 (from the logarithms' root mean square), within the bar of 30, being about 12 times too low at 100 °C and 19 times too high at 400. Its activation energy was 54% (0.44 eV) over the slope through those four, which misses the bar of 25%, and the other methods' were 46 to 68% over. The search was widened after the first comparison, in which HSE06 had a factor of 14 and 61%. The four are from one study, by way of a later paper's figure, of films rich in H whose ratio we took to be 1:1:1, and don't lie on one line: deuterium's slope up to 200 °C is 0.89 eV, and H's from 300 °C is 1.29. In crystalline ZnO, where we set no bar as measured slopes disagree, HSE06's diffusivity at 300 °C was about 85 times two measured ones, which traps may lower. Models of films' anneals and transistors' drift that were built on like calculations have missed their tests against measurements.", "cell": {"atoms": "Sn22 Zn44 O88", "side_Å": 12.62, "film's_density_g/cm³": 5.98}, "site": "cell 5, site 95, an O that was chosen at random, apart from its cell's others", "charges": [{"charge": "+1", "start": {"hydrogen_is": "a hydroxyl", "hydrogen": [{"nearest_O_Å": 0.976, "next_O_Å": 2.09, "between_those_O_Å": 3.02, "nearest_O's_metals": "Zn at 1.99 Å (4 O), Sn at 2.10 Å (6 O)", "Bader_charge_e": 0.6}]}, "search": "14 relaxations at neighbouring places, 34 NEBs and 43 saddles", "hops": [{"hop": "the proton moves to another O", "saddles_on_the_way": 2, "at_the_highest": "a rearrangement on the way", "H_moves_Å": [0.91], "film's_change": {"furthest_move": "Sn by 1.65 Å", "move_over_0.5_Å": "1 Sn, 1 Zn and 2 O", "bonds_broken": "2 Sn–O and 1 Zn–O", "bonds_made": "2 Sn–O"}, "saddle": {"its_unstable_mode_moves_most": "Sn", "hydrogen": [{"nearest_O_Å": 0.987, "next_O_Å": 2.02, "between_those_O_Å": 2.97, "nearest_O's_metals": "Zn at 2.15 Å (4 O), Sn at 2.20 Å (4 O), Sn at 2.24 Å (6 O)", "Bader_charge_e": 0.62}], "moving_O's_metals": "Zn at 1.97 Å (4 O), Sn at 2.10 Å (6 O), Sn at 2.13 Å (6 O)", "atoms_within_3.5_Å_of_the_moving_O_xyz": "O 0.00 0.00 0.00; Zn 0.44 1.24 1.46; Sn 1.10 -0.63 -1.68; Sn 0.02 -1.73 1.24; O 0.12 -2.35 -0.80; O -0.86 -0.12 -2.64; O 0.23 -0.29 2.79; Sn -2.37 0.78 -1.32; O 1.70 1.26 -1.99; O -1.98 -1.39 1.68; O 2.19 1.94 1.11; O -2.94 1.44 0.42; O -0.76 2.59 1.97; O 2.12 -2.27 1.33; O 2.82 -1.50 -1.25; H -0.57 0.39 -3.43", "imaginary_wavenumber_cm⁻¹": 114}, "end": {"hydrogen_is": "a hydroxyl", "hydrogen": [{"nearest_O_Å": 0.996, "next_O_Å": 1.85, "between_those_O_Å": 2.84, "nearest_O's_metals": "Zn at 2.03 Å (3 O), Zn at 2.10 Å (4 O), Sn at 2.12 Å (5 O)", "Bader_charge_e": 0.62}]}, "end_over_the_start_eV": {"r²SCAN": 0.46, "HSE06": 0.53, "DD-PBE0": 0.55, "HISS": 0.67, "HSE06, relaxed": 0.54}, "barrier_eV": {"r²SCAN": 0.94, "HSE06": 1.07, "DD-PBE0": 1.11, "HISS": 1.26, "HSE06, relaxed": 1.07}, "barrier's_range_across_methods": {"eV": 0.32, "percent_of_their_mean": 30}, "zero-point_change_eV": -0.06, "rates": {"100 °C": {"prefactor_THz": 31.0, "log10_of_the_rate_per_second": {"r²SCAN": 0.8, "HSE06": -1.0, "DD-PBE0": -1.4, "HISS": -3.6, "HSE06, relaxed": -1.0}, "range_in_decades": 4.4, "H's_rate_over_D's": 1.1}, "250 °C": {"prefactor_THz": 23.0, "log10_of_the_rate_per_second": {"r²SCAN": 4.3, "HSE06": 3.0, "DD-PBE0": 2.7, "HISS": 1.2, "HSE06, relaxed": 3.0}, "range_in_decades": 3.1, "H's_rate_over_D's": 1.1}, "400 °C": {"prefactor_THz": 20.0, "log10_of_the_rate_per_second": {"r²SCAN": 6.3, "HSE06": 5.3, "DD-PBE0": 5.0, "HISS": 3.8, "HSE06, relaxed": 5.3}, "range_in_decades": 2.4, "H's_rate_over_D's": 1.0}}}, {"hop": "the proton moves to another O", "saddles_on_the_way": 2, "H_moves_Å": [1.08], "film's_change": {"furthest_move": "O by 1.91 Å", "move_over_0.5_Å": "4 O, 1 Sn and 2 Zn", "bonds_broken": "2 Sn–O and 2 Zn–O", "bonds_made": "2 Sn–O and 1 Zn–O"}, "saddle": {"its_unstable_mode_moves_most": "O", "hydrogen": [{"nearest_O_Å": 0.984, "next_O_Å": 2.21, "between_those_O_Å": 3.13, "nearest_O's_metals": "Zn at 2.09 Å (4 O), Sn at 2.17 Å (6 O), Sn at 2.28 Å (5 O)", "Bader_charge_e": 0.62}], "moving_O's_metals": "Zn at 1.84 Å (4 O), Sn at 1.96 Å (5 O), Zn at 2.43 Å (5 O)", "atoms_within_3.5_Å_of_the_moving_O_xyz": "O 0.00 0.00 0.00; Zn 1.37 -0.25 -1.21; Sn -0.45 1.29 1.40; H 0.97 -1.34 1.46; Zn -2.38 -0.18 -0.44; O -2.09 0.20 1.48; O 2.95 0.08 -0.07; O -2.00 -1.81 -1.48; O 1.00 -1.93 2.25; O 1.45 2.22 1.66; O 1.50 0.27 -3.01; O 0.00 0.79 3.33; O 2.28 -2.20 -1.44; O -1.36 3.06 0.99; O -2.86 1.43 -1.42", "imaginary_wavenumber_cm⁻¹": 116}, "end": {"hydrogen_is": "a hydroxyl", "hydrogen": [{"nearest_O_Å": 0.987, "next_O_Å": 1.77, "between_those_O_Å": 2.75, "nearest_O's_metals": "Zn at 1.91 Å (4 O), Sn at 2.05 Å (5 O)", "Bader_charge_e": 0.62}]}, "end_over_the_start_eV": {"r²SCAN": 0.36, "HSE06": 0.36, "DD-PBE0": 0.38, "HISS": 0.42, "HSE06, relaxed": 0.37}, "barrier_eV": {"r²SCAN": 1.14, "HSE06": 1.24, "DD-PBE0": 1.26, "HISS": 1.37, "HSE06, relaxed": 1.24}, "barrier's_range_across_methods": {"eV": 0.23, "percent_of_their_mean": 18}, "zero-point_change_eV": -0.08, "other_saddles_that_slow_it": [{"over_r²SCAN's_highest_eV": {"r²SCAN": -0.21, "HSE06": -0.16, "DD-PBE0": -0.16, "HISS": -0.11}, "imaginary_wavenumber_cm⁻¹": 114, "zero-point_change_eV": -0.06, "prefactor_THz": {"100 °C": 31.0, "250 °C": 23.0, "400 °C": 20.0}}], "rates": {"100 °C": {"prefactor_THz": 240.0, "log10_of_the_rate_per_second": {"r²SCAN": -1.1, "HSE06": -2.3, "DD-PBE0": -2.7, "HISS": -4.2, "HSE06, relaxed": -2.4}, "range_in_decades": 3.2, "H's_rate_over_D's": 1.1}, "250 °C": {"prefactor_THz": 180.0, "log10_of_the_rate_per_second": {"r²SCAN": 3.2, "HSE06": 2.3, "DD-PBE0": 2.0, "HISS": 0.8, "HSE06, relaxed": 2.2}, "range_in_decades": 2.4, "H's_rate_over_D's": 1.1}, "400 °C": {"prefactor_THz": 160.0, "log10_of_the_rate_per_second": {"r²SCAN": 5.5, "HSE06": 4.8, "DD-PBE0": 4.6, "HISS": 3.6, "HSE06, relaxed": 4.8}, "range_in_decades": 1.9, "H's_rate_over_D's": 1.0}}, "notes": ["Its rates, and H's over D's (in r²SCAN), count the other saddle given too, while the barrier and the prefactor beside them are those of r²SCAN's highest alone. A height over it is from single points at both saddles, as the search left them, with spin tested only at a narrow gap. Relaxed HSE06 takes HSE06's."]}, {"hop": "the proton moves to another O", "saddles_on_the_way": 6, "at_the_highest": "a rearrangement on the way", "H_moves_Å": [3.65], "film's_change": {"furthest_move": "Sn by 1.66 Å", "move_over_0.5_Å": "1 Sn, 1 Zn and 2 O", "bonds_broken": "2 Sn–O and 1 Zn–O", "bonds_made": "2 Sn–O"}, "saddle": {"its_unstable_mode_moves_most": "Zn", "hydrogen": [{"nearest_O_Å": 0.992, "next_O_Å": 1.82, "between_those_O_Å": 2.61, "nearest_O's_metals": "Sn at 2.14 Å (6 O), Zn at 2.16 Å (3 O), Sn at 2.25 Å (5 O)", "Bader_charge_e": 0.59}], "atoms_within_3.5_Å_of_the_moving_H_xyz": "H 0.00 0.00 0.00; O 0.07 0.86 -0.48; O 1.08 -0.87 1.19; Zn -1.79 0.15 -1.33; Sn 2.12 0.84 0.14; O -0.86 -2.24 -0.72; Sn -1.02 2.01 1.12; O -2.40 0.72 0.34; O 0.86 1.57 1.93; Sn 0.73 -2.82 0.53; O 2.46 0.15 -1.89; O -1.33 -0.59 -2.96; Sn 0.98 -0.28 3.19", "imaginary_wavenumber_cm⁻¹": 62}, "end": {"hydrogen_is": "a hydroxyl", "hydrogen": [{"nearest_O_Å": 0.971, "next_O_Å": 2.51, "between_those_O_Å": 2.88, "nearest_O's_metals": "Sn at 2.14 Å (6 O), Sn at 2.16 Å (6 O)", "Bader_charge_e": 0.57}]}, "end_over_the_start_eV": {"r²SCAN": 0.82, "HSE06": 0.85, "DD-PBE0": 0.86, "HISS": 0.88, "HSE06, relaxed": 0.86}, "barrier_eV": {"r²SCAN": 1.37, "HSE06": 1.46, "DD-PBE0": 1.48, "HISS": 1.57, "HSE06, relaxed": 1.46}, "barrier's_range_across_methods": {"eV": 0.2, "percent_of_their_mean": 14}, "zero-point_change_eV": -0.04, "rates": {"100 °C": {"prefactor_THz": 95.0, "log10_of_the_rate_per_second": {"r²SCAN": -4.5, "HSE06": -5.7, "DD-PBE0": -6.0, "HISS": -7.2, "HSE06, relaxed": -5.8}, "range_in_decades": 2.7, "H's_rate_over_D's": 1.0}, "250 °C": {"prefactor_THz": 84.0, "log10_of_the_rate_per_second": {"r²SCAN": 0.8, "HSE06": -0.1, "DD-PBE0": -0.4, "HISS": -1.2, "HSE06, relaxed": -0.2}, "range_in_decades": 2.0, "H's_rate_over_D's": 1.0}, "400 °C": {"prefactor_THz": 78.0, "log10_of_the_rate_per_second": {"r²SCAN": 3.7, "HSE06": 3.0, "DD-PBE0": 2.8, "HISS": 2.1, "HSE06, relaxed": 2.9}, "range_in_decades": 1.5, "H's_rate_over_D's": 1.0}}}]}, {"charge": "−1", "start": {"hydrogen_is": "H on metal", "hydrogen": [{"nearest_O_Å": 2.639, "its_metals": "Zn at 1.64 Å (3 O), Zn at 1.67 Å (3 O)", "Bader_charge_e": -0.4}]}, "search": "22 relaxations at neighbouring places, 16 NEBs and 17 saddles", "ionising": "It can give electrons to the conduction band, as it becomes a hydroxyl. In r²SCAN the lowest such way found has its top 1.17 eV over the start. That is only an upper bound, and has no rate, since the band lies well over its true edge at this k-point.", "hops": [{"hop": "H moves among the metals", "saddles_on_the_way": 1, "H_moves_Å": [3.53], "film's_change": {"furthest_move": "O by 1.52 Å", "move_over_0.5_Å": "3 O and 2 Zn", "bonds_broken": "1 Zn–O", "bonds_made": "2 Sn–O and 2 Zn–O"}, "saddle": {"its_unstable_mode_moves_most": "H", "hydrogen": [{"nearest_O_Å": 2.642, "its_metals": "Zn at 1.64 Å (3 O), Zn at 2.13 Å (3 O)", "Bader_charge_e": -0.42}], "atoms_within_3.5_Å_of_the_moving_H_xyz": "H 0.00 0.00 0.00; Zn 0.24 -1.44 0.74; Zn 0.28 2.03 0.61; O 2.26 -1.20 0.64; O 0.64 2.33 -1.21; Zn 2.33 -0.26 -1.35; O -2.82 0.11 0.30; Zn -0.74 0.02 -2.82; O -1.32 -1.83 1.90; O 1.76 1.83 1.83; O -1.75 -1.51 -2.11; O 1.21 -0.05 -3.02; Sn 3.06 0.39 1.55; O -2.19 1.29 -2.36", "imaginary_wavenumber_cm⁻¹": 145}, "end": {"hydrogen_is": "H on metal", "hydrogen": [{"nearest_O_Å": 2.401, "its_metals": "Zn at 1.61 Å (3 O), Zn at 1.63 Å (3 O)", "Bader_charge_e": -0.43}]}, "end_over_the_start_eV": {"r²SCAN": -0.02, "HSE06": 0.02, "DD-PBE0": 0.03, "HISS": 0.08, "HSE06, relaxed": 0.02}, "barrier_eV": {"r²SCAN": 0.91, "HSE06": 0.95, "DD-PBE0": 0.96, "HISS": 1.06, "HSE06, relaxed": 0.95}, "barrier's_range_across_methods": {"eV": 0.15, "percent_of_their_mean": 15}, "zero-point_change_eV": -0.08, "rates": {"100 °C": {"prefactor_THz": 93.0, "log10_of_the_rate_per_second": {"r²SCAN": 1.7, "HSE06": 1.2, "DD-PBE0": 1.1, "HISS": -0.3, "HSE06, relaxed": 1.2}, "range_in_decades": 2.0, "H's_rate_over_D's": 1.5}, "250 °C": {"prefactor_THz": 60.0, "log10_of_the_rate_per_second": {"r²SCAN": 5.0, "HSE06": 4.6, "DD-PBE0": 4.6, "HISS": 3.6, "HSE06, relaxed": 4.7}, "range_in_decades": 1.4, "H's_rate_over_D's": 1.3}, "400 °C": {"prefactor_THz": 49.0, "log10_of_the_rate_per_second": {"r²SCAN": 6.9, "HSE06": 6.6, "DD-PBE0": 6.5, "HISS": 5.8, "HSE06, relaxed": 6.6}, "range_in_decades": 1.1, "H's_rate_over_D's": 1.2}}}, {"hop": "H moves among the metals", "saddles_on_the_way": 2, "H_moves_Å": [3.86], "film's_change": {"furthest_move": "O by 1.33 Å", "move_over_0.5_Å": "2 O and 2 Zn", "bonds_broken": "1 Zn–O", "bonds_made": "1 Sn–O and 3 Zn–O"}, "saddle": {"its_unstable_mode_moves_most": "H", "hydrogen": [{"nearest_O_Å": 2.289, "its_metals": "Zn at 1.57 Å (3 O)", "Bader_charge_e": -0.35}], "atoms_within_3.5_Å_of_the_moving_H_xyz": "H 0.00 0.00 0.00; Zn 0.81 -1.01 0.88; O -0.74 2.11 0.50; O -0.68 -0.01 -2.25; Zn -1.27 1.60 -1.30; O 0.99 -2.32 -0.68; Sn -0.67 -2.03 -1.82; O -0.09 -0.79 2.77; O -2.17 -1.93 -0.45; O 2.36 -0.12 1.74; O -3.11 1.16 -0.49; Zn -2.01 -0.51 2.73; Sn 0.81 3.26 0.74", "imaginary_wavenumber_cm⁻¹": 177}, "end": {"hydrogen_is": "H on metal", "hydrogen": [{"nearest_O_Å": 2.549, "its_metals": "Zn at 1.64 Å (3 O), Zn at 1.82 Å (4 O)", "Bader_charge_e": -0.42}]}, "end_over_the_start_eV": {"r²SCAN": 0.3, "HSE06": 0.38, "DD-PBE0": 0.39, "HISS": 0.53, "HSE06, relaxed": 0.38}, "barrier_eV": {"r²SCAN": 1.29, "HSE06": 1.38, "DD-PBE0": 1.39, "HISS": 1.48, "HSE06, relaxed": 1.37}, "barrier's_range_across_methods": {"eV": 0.18, "percent_of_their_mean": 13}, "zero-point_change_eV": -0.05, "rates": {"100 °C": {"prefactor_THz": 23.0, "log10_of_the_rate_per_second": {"HSE06": -5.3, "DD-PBE0": -5.4, "HISS": -6.6, "HSE06, relaxed": -5.1}, "range_in_decades": 1.4, "H's_rate_over_D's": 1.5}, "250 °C": {"prefactor_THz": 19.0, "log10_of_the_rate_per_second": {"HSE06": 0.0, "DD-PBE0": -0.1, "HISS": -0.9, "HSE06, relaxed": 0.1}, "range_in_decades": 1.0, "H's_rate_over_D's": 1.4}, "400 °C": {"prefactor_THz": 17.0, "log10_of_the_rate_per_second": {"HSE06": 2.9, "DD-PBE0": 2.8, "HISS": 2.2, "HSE06, relaxed": 3.0}, "range_in_decades": 0.8, "H's_rate_over_D's": 1.3}}, "notes": ["At the saddle, in r²SCAN, the highest filled level lies over the conduction edge or within 0.3 eV of it, so in a larger cell the band may take its electrons."]}]}], "note_on_the_runs": "A run of rough relaxations has up to four, with the time of all and the steps of the longest.", "run_times": ["rough r²SCAN relaxations of a search, in our DFT code, 10 runs (155 atoms): 162 to 618 s each on 4 vCPUs (AMD EPYC).", "rough r²SCAN bands, with their saddles and descents, in our DFT code, 50 runs (155 atoms): 133 to 3,980 s each on 4 vCPUs (AMD EPYC, Intel Xeon).", "r²SCAN saddle search and single point, in our DFT code, 6 runs (155 atoms): 189 to 550 s each on 8 vCPUs (AMD EPYC, Intel Xeon).", "single points in HSE06, DD-PBE0, HISS, with the search for lower states, in our DFT code, 10 runs (155 atoms): 35 to 87 s each on one H100.", "HSE06 saddle search and single point, in our DFT code, 5 runs (155 atoms): 26 to 28 s each on one H100.", "r²SCAN relaxation and single point, in our DFT code, 5 runs (155 atoms): 175 to 544 s each on 8 vCPUs (Intel Xeon).", "HSE06 relaxation and single point, in our DFT code, 5 runs (155 atoms): 20 to 23 s each on one H100.", "the whole cell's rough r²SCAN force constants, by finite differences, in our DFT code, 8 runs (155 atoms): 144 to 207 s each on one H100.", "single points in r²SCAN, HSE06, DD-PBE0, HISS, with the search for lower states, in our DFT code, 4 runs (155 atoms): 43 to 56 s each on one H100."]}